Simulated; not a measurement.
{"formula": "BaSi2O5", "space_group": "Pnma", "property": "relaxed structure and ground state", "method": {"name": "PBEsol", "program": "dft", "in_general": "The crystal is relaxed with density functional theory in a plane-wave PAW code, using PBEsol, a GGA functional, with spin. DFT starts from a learned potential's guess (PET-MAD or PET-OMat) where that lies near the starting structure, and from the starting structure too where the guess goes far. A few collinear magnetic orders are tried wherever a moment survives, and the relaxation keeps the starting symmetry unless such an order lowers it. All this is at 0 K, for perfectly ordered crystals, without zero-point energy, spin–orbit coupling, a Hubbard U or long-range dispersion forces."}, "values": {"volume_Å3_per_atom": 14.95, "density_g_per_cm3": 3.8, "formation_energy_eV_per_atom": -2.993, "band_gap_eV": 4.84, "least_direct_gap_eV": 5.0, "magnetic_order": "none"}, "structure": {"cell": {"a": 13.46, "b": 7.682, "c": 4.627}, "sites": [["Ba", "4c", 0.0433, 0.25, 0.2132], ["Si", "8d", 0.1824, 0.5473, 0.6387], ["O", "4c", 0.3411, 0.25, 0.0451], ["O", "8d", 0.0847, 0.0395, 0.7649], ["O", "8d", 0.2177, 0.0553, 0.3437]], "relaxed_in": "PBEsol", "starting_structure": "a measured one from the Crystallography Open Database", "before_relaxation": {"space_group": "Pnma", "cell": {"a": 13.53, "b": 7.69, "c": 4.63}, "sites": [["Ba", "4c", 0.045, 0.25, 0.213], ["Si", "8d", 0.183, 0.55, 0.637], ["O", "4c", 0.348, 0.25, 0.02], ["O", "8d", 0.084, 0.03, 0.772], ["O", "8d", 0.22, 0.06, 0.354]]}}, "measured": ["Measured at an unlisted temperature: a = 13.530 Å, b = 7.690 Å and c = 4.630 Å (Douglass, American Mineralogist 43, 517, 1958; COD 9000082). The relaxed volume is 0.7% smaller. In the measured cell, the relaxed fractional coordinates put every atom within 0.15 Å of its measured place."], "notes_on_the_results": {"notes": ["Relaxed BaSi₂O₅: space group Pnma, 32 atoms in the primitive cell, 14.95 Å³ per atom, 3.80 g/cm³", "Neighbours: Ba has 9 O at 2.69 to 3.07 Å. Si has 4 O (1 at 1.59 and 3 at 1.65 Å) [SiO₄ tetrahedron, angles 105 to 119°]. O1 has 2 Si at 1.65 Å (142° apart) and 1 Ba at 2.94 Å. O2 has 1 Si at 1.59 Å and 3 Ba (1 at 2.69, 1 at 2.81 and 1 at 3.07 Å). O3 has 2 Si at 1.65 Å (134° apart) and 1 Ba at 2.85 Å. The shortest Si–Si distance is 3.03 Å and Ba–Si 3.48 Å.", "DFT ends in this structure both from the starting structure and from a learned potential's guess.", "Formation energy: −2.993 eV per atom, from bcc Ba (space group Im-3m), Si (space group Fd-3m) and O₂ molecules.", "Magnetism: no moments survive from a start with parallel spins.", "Band gap (PBEsol): 4.84 eV, indirect, from the zone-boundary point k = (0, 0.5, 0) to Γ. The least direct gap is 5.00 eV, at Γ. Here k is in the reciprocal axes of the conventional cell."]}, "run_times": {"this_calculation": ["The learned potential PET-MAD, first guess at the structure, which DFT may not use (32 atoms): 14 s on 4 vCPUs (AMD EPYC).", "PBEsol single point, 2 runs (32 atoms, 24 k-points, spin-polarised): 19 to 20 s each on 4 vCPUs (AMD EPYC).", "PBEsol single point (32 atoms, 108 k-points): 14 s on 16 vCPUs (Intel Xeon).", "PBEsol relaxation (32 atoms, 24 k-points, 7 steps): 41 s on 16 vCPUs (Intel Xeon).", "PBEsol relaxation (32 atoms, 12 k-points, 6 steps): 13 s on 4 vCPUs (AMD EPYC).", "PBEsol single point with band energies (32 atoms, 24 k-points, bands at 45 k-points): 21 s on 16 vCPUs (Intel Xeon).", "PBEsol single point with band energies (32 atoms, 24 k-points, bands at 8 k-points): 13 s on 4 vCPUs (AMD EPYC).", "Together these used 26 vCPU-minutes."]}}